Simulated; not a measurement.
{"formula": "ZnMn3O7", "space_group": "R-3", "property": "band gap", "method": {"name": "HSE06, without phonons or spin–orbit coupling", "program": "dft", "known_error": "In our tests on 44 magnetic insulators of 3d metals, HSE06 missed the measured gap, mostly an edge of absorption, by 0.7 eV on average, and was usually too wide."}, "notes": ["The least direct gap is taken within one spin.", "HSE06's band edges were sought on its k-mesh, at points where the ground state's bands lie at or near their edges, and where its own levels pointed to a narrower gap. So a place that symmetry doesn't fix is usually taken from those bands, and is only rough.", "Excitations within a partly filled d shell can absorb light far below this gap.", "Coordinates of k are in the reciprocal axes of the conventional cell.", "The remaining notes are on the crystal's structure and ground state.", "r²SCAN+U can choose the wrong magnetic order, or give one to a crystal that really has none."], "structure": {"cell": {"a": 7.561, "c": 14.253}, "sites": [["Zn", "6c", 0, 0, 0.1269], ["Mn", "18f", 0.0496, 0.2445, 0.6654], ["O", "6c", 0, 0, 0.2641], ["O", "18f", 0.0445, 0.2378, 0.4002], ["O", "18f", 0.0532, 0.2585, 0.9276]], "relaxed_in": "r²SCAN+U (U = 1.7 eV on Mn)", "starting_structure": "a calculated one from the Materials Project"}, "values": {"band_gap_eV": 3.37, "gap_type": "indirect", "valence_top_at": "zone-boundary point k = (0, 0.5, 1)", "conduction_bottom_at": "near k = (0.3, 0.1, 0.03)", "least_direct_gap_eV": 3.45, "least_direct_gap_at": "near k = (0.33, 0.09, 0.08)", "sizes_of_the_largest_moments_within_atomic_spheres_μB": {"Mn": 2.62}}, "ground_state": {"method": "r²SCAN+U", "program": "dft", "energy_above_hull_meV_per_atom": 20, "band_gap_eV": 2.06, "magnetic_order": "ferromagnetic"}, "notes_on_the_results": {"notes": ["Both edges belong to the majority spin."]}, "run_times": {"this_property": ["HSE06 single point with band energies (22 atoms, 50 k-points, bands at 3 k-points, spin-polarised): 51 s on 16 vCPUs (AMD EPYC)."]}}